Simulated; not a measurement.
{"formula": "Zr6CN2", "space_group": "P-31m", "property": "orbital make-up of the electronic states", "method": {"name": "r²SCAN, with Löwdin's projections of the states", "program": "our DFT code", "known_error": "In our tests on 61 crystals, our DFT code and VASP agreed within 0.05 eV on a centre and 1 point on a share nine times in ten, but another choice of orbitals often changes a share by 10 to 60% of itself, and typically moves a centre by 0.1 eV, or by 0.3 for an early metal's d and 0.7 for a metal's p."}, "notes": ["Our DFT code projects the states on free atoms' orbitals, made orthogonal by Löwdin's method, and our own script averages over energy, so counts and shares are approximate.", "A shell's centre is the mean energy of the middle 80% of its filled states, over all its element's atoms, and its marks are the means around their 10% and 90% points. Its count includes its share of the bonds, so a formally empty shell has one too.", "What a shell has below the lowest energy that is counted, as in the 2s bands of N, O and F, is left out, so its count can be short.", "Energies are from the Fermi level, and states are counted down to −12 eV. A shell may have gaps between its marks, so its centre is a mean and needn't be a level. Weight in a distant band can pull a mark far out, and the centre too.", "Densities of states are of both spins, and are converged to about 5%, except beside narrow peaks and in dips. Those at the Fermi level are averaged over about 0.1 eV, so beside a steep edge they take in its tail.", "The rest of the states lies in shells that aren't named, such as most elements' outer s, or in no orbital, as between the atoms. Most metals' empty p shells aren't projected on, so their neighbours' counts and shares take in part of that weight."], "caution": "The crystal's structure or ground state is in some doubt; see the notes after the results.", "structure": {"cell": {"a": 5.704, "c": 5.323}, "sites": [["Zr", "6k", 0.3351, 0, 0.2391], ["C", "1a", 0, 0, 0], ["N", "2c", "1/3", "2/3", 0]], "relaxed_in": "r²SCAN", "starting_structure": "a calculated one from the Alexandria database"}, "values": {"filled_shells": {"Zr 4d": {"electrons_per_atom": 2.8, "centre_eV": -2.07, "lower_mark_eV": -5.3, "upper_mark_eV": -0.3}, "C 2p": {"electrons_per_atom": 3.3, "centre_eV": -3.38, "lower_mark_eV": -4.3, "upper_mark_eV": -1.9}, "N 2p": {"electrons_per_atom": 4.1, "centre_eV": -4.87, "lower_mark_eV": -5.5, "upper_mark_eV": -3.4}}, "states_at_the_fermi_level_per_eV_per_atom": 0.5, "mean_states_per_eV_per_atom_in_ranges_from_the_fermi_level": {"−1.5 to 0 eV": 0.82, "−0.3 to 0 eV": 0.68, "0 to 0.3 eV": 0.49, "0 to 1.5 eV": 0.45}, "shares_at_the_fermi_level_percent": {"Zr 4d": 85, "N 2p": 3, "C 2p": 2, "the rest": 10}, "states_at_the_fermi_level_per_eV_per_atom_of_its_element": {"Zr 4d": 0.64, "C 2p": 0.1, "N 2p": 0.066}}, "ground_state": {"method": "r²SCAN", "program": "our DFT code", "energy_above_hull_meV_per_atom": 41, "magnetic_order": "ferromagnetic", "kind_of_order_is_decided_in_this_method": false}, "notes_on_the_results": {"notes": ["Within 1.5 eV of the Fermi level the density of states, per eV and atom and averaged over about 0.1 eV, is highest (0.96) at −0.70 eV. It stays above half of that from −1.88 to +0.08 eV, which reaches beyond those 1.5 eV. Within 1.5 eV of the Fermi level it is lowest (0.26) at +0.85 eV.", "The remaining notes are on the crystal's structure and ground state.", "The magnetic order is undecided, since a rougher run with opposed spins, which are slight within the atomic spheres, ended near or below parallel spins and wasn't followed up. DFT often gives a metal weak moments that the real one lacks, so this one's may not be real."]}, "run_times": {"this_property": ["Our DFT code, r²SCAN single point with density of states (9 atoms, 7×7×7 k-mesh, 13×13×13 k-mesh for the density of states, spin-polarised): 31 s on 16 vCPUs (AMD EPYC)."]}}